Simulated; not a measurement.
{"formula": "Mn5Si3", "space_group": "P6_3/mcm", "property": "relaxed structure and ground state", "method": {"name": "AM05", "program": "VASP 6.6.1", "in_general": "The crystal is relaxed with density functional theory in VASP, a plane-wave PAW code, using AM05, a GGA functional, with spin. DFT starts from a learned potential's guess (PET-MAD or PET-OMat) where that lies near the starting structure, and from the starting structure too where the guess goes far. A few collinear magnetic orders are tried wherever a moment survives, and the relaxation keeps the starting symmetry unless such an order lowers it. All this is at 0 K, for perfectly ordered crystals, without zero-point energy, spin–orbit coupling, a Hubbard U or long-range dispersion forces. VASP gives the energies, forces and stresses, and our own optimiser moves the atoms and the cell, with the stress corrected for the finite cutoff."}, "caution": "Some of these results are doubtful; see the notes after them.", "structure": {"cell": {"a": 6.667, "c": 4.539}, "sites": [["Mn", "4d", "1/3", "2/3", 0], ["Mn", "6g", 0.2368, 0, 0.25], ["Si", "6g", 0.6056, 0, 0.25]], "relaxed_in": "AM05", "starting_structure": "a measured one from the Crystallography Open Database", "before_relaxation": {"space_group": "P6_3/mcm", "cell": {"a": 6.91, "c": 4.814}, "sites": [["Mn", "4d", "1/3", "2/3", 0], ["Mn", "6g", 0.2358, 0, 0.25], ["Si", "6g", 0.5992, 0, 0.25]]}}, "values": {"volume_Å3_per_atom": 10.92, "density_g_per_cm3": 6.82, "formation_energy_eV_per_atom": -0.459, "band_gap_eV": 0.0, "magnetic_order": "ferrimagnetic", "net_spin_moment_μB_per_formula_unit": 0.33, "largest_atomic_spin_moment_μB": 1.07}, "measured": ["Measured at an unlisted temperature: a = 6.910 Å and c = 4.814 Å (Acta Chemica Scandinavica, 1960; COD 9016260). The relaxed volume is 12.2% smaller. In the measured cell, the relaxed fractional coordinates put every atom within 0.05 Å of its measured place."], "notes_on_the_results": {"notes": ["Relaxed Mn₅Si₃: space group P6_3/mcm, 16 atoms in the primitive cell, 10.92 Å³ per atom, 6.82 g/cm³", "Neighbours: Mn1 has 8 Mn (2 at 2.27 and 6 at 2.84 Å) and 6 Si at 2.34 Å. Mn2 has 5 Si (2 at 2.29, 1 at 2.46 and 2 at 2.50 Å) and 10 Mn (2 at 2.73, 4 at 2.76 and 4 at 2.84 Å). Si has 9 Mn at 2.29 to 2.50 Å and 2 Si at 2.67 Å.", "Formation energy: −0.459 eV per atom, from fcc Mn (space group Fm-3m, not its usual form) and Si (space group Fd-3m).", "Magnetism: undecided, since the lowest states are too close to rank with confidence. One has opposed spins and no net moment, and the results here are for another, which is ferrimagnetic, with a net moment of 0.33 μB per formula unit (μ₀M = 0.044 T). Spins are opposed in 2/3 of the Mn2–Mn2 pairs at 2.73 Å and in 2/3 at 2.76 Å. The moments within atomic spheres, whose radii are about 0.4 of each atom's shortest bond and so grow with it, are Mn1 0.03; Mn2 0.67 and −1.07 μB.", "No state is clearly lower than this one, of those found from 20 collinear starts. On the structure relaxed from parallel spins, rougher runs with fewer k-points give the states these energies in meV per magnetic atom, by the share of Mn2–Mn2 pairs that are opposed: 2/3 at 2.73 Å and 2/3 at 4.16 Å (0.5 to 0.8 μB on Mn), −1.4; this order (2/3 at 2.73 Å and none at 4.16 Å), −1.1; no moments, 0. With each relaxed and with the full k-points, this state lies 1.8 meV per magnetic atom below the state without moments. The atoms that count as magnetic here are 3/5 of the Mn.", "This order shifts atoms by up to 0.01 Å, which is averaged out in the structure above.", "Band gap (AM05): none, so it is a metal. The density of states at the Fermi level, averaged over about 0.1 eV, is 1.11 per eV per atom. Its spin polarisation is 7%, in favour of the minority spin."]}, "run_times": {"this_calculation": ["VASP, AM05 single point, 28 runs: from 35 s (16 atoms, 200 k-points, light settings) to 45 min (16 atoms, 175 k-points, spin-polarised, light settings) on 32 vCPUs, summing to 3.4 h.", "The learned potential PET-OMat, finite-difference Hessian to precondition DFT's relaxation, 12 runs: from 8 s (16 atoms) to 21 s (32 atoms) on 4 vCPUs, summing to 2.6 min.", "VASP, AM05 relaxation, 12 runs: from 3.7 min (16 atoms, 324 k-points, 3 steps) to 55 min (32 atoms, 162 k-points, spin-polarised, 4 steps) on 32 vCPUs, summing to 4.7 h.", "VASP, AM05 single point with band energies (16 atoms, 324 k-points, bands at 137 k-points, spin-polarised): 14 min on 32 vCPUs (AMD EPYC).", "Together these used 265 vCPU-hours."]}}